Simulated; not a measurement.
{"title": "On LaCl₃(10-10), one La atom takes 3 SCH₃ in exchange for the surface's halide", "sort": "ligand exchange", "process": "A model of a step in thermal atomic layer etching. Materials and reagents are varied systematically, so this pair needn't be a known or workable etch.", "surface": "LaCl₃(10-10). The reacting atom is one of the top La atoms, chosen for its low coordination. It starts with 8 Cl as neighbours, of which no Cl is terminal.", "notation": "Each energy is that of its equation's right side less the left, so it's negative where energy is released. What isn't in square brackets is a gas.", "series": [{"series": "On LaCl₃(10-10), one La atom takes 3 of an anionic ligand in exchange for the surface's halide", "what_changes": "the ligand", "here": "SCH₃"}, {"series": "On LaCl₃(10-10), one La atom takes one SCH₃ after another", "what_changes": "their number", "here": 3}, {"series": "On chlorides, heavier halides and chlorinated surfaces, a metal atom takes as many SCH₃ as its valence", "what_changes": "the surface", "here": "LaCl₃(10-10)"}], "method": {"slab": "The slab was cut from the crystal, at r²SCAN+rVV10's lattice, as a stoichiometric and nonpolar one whose ending the learned potential PET-MAD chose. Both its sides were relaxed in r²SCAN+rVV10 before its lowest atoms were held. For this record DFT relaxed all but the 24 held atoms of the slab's 96 (La₂₄Cl₇₂), in a periodic cell of 14.92 by 15.09 Å at 60° (1.96 nm²) that is 32.5 Å high.", "dft": "Plane-wave PAW DFT in our DFT code, with a cutoff of 570 eV (around which the plane waves fade out), the Γ point alone, Gaussian smearing of 0.02 eV and a dipole correction. Each gas is one molecule in a box, at the same cutoff. Structures were converged on r²SCAN+rVV10's own forces, to 0.03 eV/Å unless a doubt says otherwise, by our optimiser, in which a learned potential only chooses the next point. Each energy is then a single point with a search for lower electronic states, magnetic ones included. The values in HSE06-D3(BJ), rev-vdW-DF2, RPBE and ωB97M-V are such single points on r²SCAN+rVV10's structures, and not those methods' own minima or saddles. RPBE has no dispersion term, so can put a state that dispersion binds, as it does a large adsorbed molecule, far too high. The values on a finer k-mesh are single points on the same structures.", "search": "Each changed surface was searched with the potential PET-MAD-S 1.6, learned from r²SCAN without spin, with D3(BJ) added, in 432 to 480 relaxations from random starts, short hot dynamics, ligands placed anew and hops of anions. Only forms in which every ligand is whole and bonded to the reacting atom, and no other metal atom has moved by over 1.6 Å, were counted. Those counts include a deeper search, from new starts and with more moves of anions, for the surface with 2 SCH₃ on its La atom and 2 Cl fewer, the surface with 3 SCH₃ on its La atom and 3 Cl fewer and the surface without its La atom and 3 Cl. The vacancy was also searched without the limit on moves, which gained 0.1 eV at most. Molecules' shapes and spins were searched with the learned potential OrbMol-v2. DFT relaxed the lowest one or few of each, and its own lowest is given. A lower form may exist.", "crystal": "The bulk crystal is LaCl₃ in the space group P6_3/m, relaxed in r²SCAN+rVV10, with a 4×4×5 mesh of k-points."}, "known_errors": ["This sort missed our check against the temperatures at which chlorosilanes and TiCl₄ begin to etch fluoride powders, which tests only an order. Over 17 cases, the energy of an atom's whole removal from one flat face in r²SCAN+rVV10 put 28 of 38 like pairs (74%) in the measured order, where the mark was 75% and chance gives 50%. Those cases rest on seven slabs, and no other ligand or sort of surface was tested.", "A search with twice the effort and another seed led DFT to a form of one of the changed surfaces over 0.1 eV lower in 11 of 46 repeated cases (by up to 1.33 eV). Those repeats were made without any deeper search. On halides, slabs with 1.5 to 2.1 times the atoms changed 12 cases' energies by 0.076 eV on average (2.1% of their mean size), and by at most 0.22. VASP, on the same structures and where it found the same total moments, changed 26 cases' energies by 0.035 eV on average (1.3% of their mean size), and by at most 0.18. A finer k-mesh changed 24 cases' energies by 0.007 eV on average (0.2% of their mean size), and by at most 0.08.", "With two or more ligands on the atom, one search alone can miss a far lower form. ", "Molecules and crystals passed our check of the changes between like cases, against measured or tabulated enthalpies, which include the vibrations that these energies lack. r²SCAN+rVV10's mean errors, with their shares of the enthalpies' mean size, were 0.17 eV (5%) for 19 sublimations of halides, 0.10 eV (9%) for 13 gaseous dimers and adducts, 0.31 eV (33%) for 9 gas reactions that each exchange two to four F for Cl (half of it from InF₃ alone) and 0.33 eV (35%) for 4 reactions that form gaseous acetylacetonates. In the first two groups its values mostly lie above the enthalpies. On r²SCAN+rVV10's structures the four shares were 4, 8, 50 and 52% in HSE06-D3(BJ); 11, 10, 39 and 46% in rev-vdW-DF2; 43, 42, 41 and 53% in RPBE; 4, 5, 35 and 24% in ωB97M-V.", "Energies are electronic ones, extrapolated to no smearing, with no zero-point, thermal or entropy terms and no spin–orbit coupling. They hold for this slab and coverage, and the slab's size wasn't varied for this case.", "These are differences between minima. No barrier was calculated, nor any decomposition of the ligands, and each gas is the one written molecule, though some would condense or form larger ones."], "values": [{"quantity": "energy to take up the last ligand from its acid", "definition": "[the surface with 2 SCH₃ on its La atom and 2 Cl fewer] + CH₃SH → [the surface with 3 SCH₃ on its La atom and 3 Cl fewer] + HCl", "eV": {"r²SCAN+rVV10": 0.47, "HSE06-D3(BJ)": 0.31, "rev-vdW-DF2": 0.42, "RPBE": 0.69, "ωB97M-V": 0.48, "r²SCAN+rVV10 on a finer k-mesh": 0.47}, "agreement": "The 4 methods with dispersion agree on the sign, and span 0.17 eV, or 36% of r²SCAN+rVV10's value. RPBE, without dispersion, has the same sign as r²SCAN+rVV10."}, {"quantity": "energy for the atom to leave with its ligands", "definition": "[the surface with 3 SCH₃ on its La atom and 3 Cl fewer] → [the surface without its La atom and 3 Cl] + La(SCH₃)₃", "eV": {"r²SCAN+rVV10": 6.12, "HSE06-D3(BJ)": 6.65, "rev-vdW-DF2": 5.76, "RPBE": 2.92, "ωB97M-V": 6.7, "r²SCAN+rVV10 on a finer k-mesh": 6.12}, "agreement": "The 4 methods with dispersion agree on the sign, and span 0.94 eV, or 15% of r²SCAN+rVV10's value. RPBE, without dispersion, has the same sign as r²SCAN+rVV10."}, {"quantity": "energy for the atom to leave as its plain halide", "definition": "[the starting surface] → [the surface without its La atom and 3 Cl] + LaCl₃", "eV": {"r²SCAN+rVV10": 4.93, "HSE06-D3(BJ)": 5.1, "rev-vdW-DF2": 4.51, "RPBE": 2.21, "ωB97M-V": 5.44, "r²SCAN+rVV10 on a finer k-mesh": 4.94}, "agreement": "The 4 methods with dispersion agree on the sign, and span 0.93 eV, or 19% of r²SCAN+rVV10's value. RPBE, without dispersion, has the same sign as r²SCAN+rVV10."}, {"quantity": "energy of the whole removal from this site", "definition": "[the starting surface] + 3 CH₃SH → [the surface without its La atom and 3 Cl] + La(SCH₃)₃ + 3 HCl", "eV": {"r²SCAN+rVV10": 7.46, "HSE06-D3(BJ)": 7.58, "rev-vdW-DF2": 6.98, "RPBE": 4.89, "ωB97M-V": 8.1, "r²SCAN+rVV10 on a finer k-mesh": 7.47}, "agreement": "The 4 methods with dispersion agree on the sign, and span 1.12 eV, or 15% of r²SCAN+rVV10's value. RPBE, without dispersion, has the same sign as r²SCAN+rVV10."}, {"quantity": "energy of the whole removal from the bulk crystal", "definition": "[one La atom's share of the bulk crystal] + 3 CH₃SH → La(SCH₃)₃ + 3 HCl", "eV": {"r²SCAN+rVV10": 6.03, "HSE06-D3(BJ)": 6.13, "rev-vdW-DF2": 5.66, "RPBE": 4.18, "ωB97M-V": 6.45}, "agreement": "The 4 methods with dispersion agree on the sign, and span 0.79 eV, or 13% of r²SCAN+rVV10's value. RPBE, without dispersion, has the same sign as r²SCAN+rVV10."}], "states": {"about": "All of these are r²SCAN+rVV10's, unless a key names another method. An atom's number is its place in the cell, and a bonded neighbour is any atom within about 1.3 times the sum of the covalent radii. A slab's gap and edges are those of the whole thin slab at its k-points, surface states and underside included, so they aren't the material's own. Where a molecule has no bound empty level, its LUMO is a state of its box. The dipole is the whole cell's, and is positive where its positive end is on top. Numbers differ from state to state. Positions are those of the reacting atom, its ligands and their bonded neighbours, or of the atoms around a vacancy, with the vacuum along +z.", "each": [{"state": "the starting surface", "formula": "La₂₄Cl₇₂", "bonded_neighbours_Å": {"La22": "8 Cl at 2.87 to 3.00"}, "bonds_that_tie_it_to_the_surface_Å": {"La22": [2.87, 2.87, 2.89, 2.93, 2.95, 2.95, 3.0, 3.0]}, "bader_charges_e": {"La22": 2.14}, "gap_eV": {"r²SCAN+rVV10": 4.34, "HSE06-D3(BJ)": 5.71}, "band_edges_from_the_vacuum_eV": {"r²SCAN+rVV10": {"highest_filled": -8.01, "lowest_empty": -3.68}, "HSE06-D3(BJ)": {"highest_filled": -8.57, "lowest_empty": -2.87}}, "dipole_e_Å": -0.01, "positions_Å": "La22 11.19 1.09 16.20; Cl56 10.42 -1.09 14.37; Cl57 13.23 -1.09 16.48; Cl65 12.98 1.09 13.88; Cl75 10.42 3.28 14.37; Cl76 13.23 3.28 16.48; Cl77 8.31 1.09 15.90; Cl85 10.32 -1.09 17.85; Cl89 10.31 3.28 17.85"}, {"state": "the surface with 2 SCH₃ on its La atom and 2 Cl fewer", "formula": "La₂₄C₂H₆S₂Cl₇₀", "other_starts_relaxed_by_dft_lie_higher_by_eV": [0.01, 0.05, 0.11], "bonded_neighbours_Å": {"La22": "Cl76 2.90, Cl87 2.90, Cl64 2.96, Cl56 2.97, Cl74 2.97, Cl75 3.00, S100 2.91, S95 3.00"}, "bonds_that_tie_it_to_the_surface_Å": {"La22": [2.9, 2.9, 2.96, 2.97, 2.97, 3.0]}, "ligands'_bonds_to_metal_atoms_Å": ["SCH₃: S95–La14 3.00, S95–La17 2.98, S95–La22 3.00", "SCH₃: S100–La14 2.92, S100–La22 2.91"], "rise_from_its_starting_place_Å": 0.02, "bader_charges_e": {"La22": 2.08, "S95": -0.67, "S100": -0.65, "sum over the ligands": -1.18}, "gap_eV": {"r²SCAN+rVV10": 3.12, "HSE06-D3(BJ)": 4.36}, "dipole_e_Å": 0.3}, {"state": "the surface with 3 SCH₃ on its La atom and 3 Cl fewer", "formula": "La₂₄C₃H₉S₃Cl₆₉", "other_starts_relaxed_by_dft_lie_higher_by_eV": [0.06, 0.12, 0.22], "bonded_neighbours_Å": {"La22": "Cl86 2.90, Cl82 2.93, Cl56 2.96, Cl74 2.97, Cl64 2.99, S94 2.93, S104 3.01, S99 3.01"}, "bonds_that_tie_it_to_the_surface_Å": {"La22": [2.9, 2.93, 2.96, 2.97, 2.99]}, "ligands'_bonds_to_metal_atoms_Å": ["SCH₃: S94–La20 2.91, S94–La22 2.93", "SCH₃: S99–La14 3.00, S99–La17 2.96, S99–La22 3.01", "SCH₃: S104–La16 2.98, S104–La20 3.01, S104–La22 3.01"], "rise_from_its_starting_place_Å": 0.04, "bader_charges_e": {"La22": 2.06, "S94": -0.65, "S99": -0.67, "S104": -0.67, "sum over the ligands": -1.78}, "gap_eV": {"r²SCAN+rVV10": 3.11, "HSE06-D3(BJ)": 4.3}, "band_edges_from_the_vacuum_eV": {"r²SCAN+rVV10": {"highest_filled": -6.37, "lowest_empty": -3.27}, "HSE06-D3(BJ)": {"highest_filled": -6.85, "lowest_empty": -2.55}}, "dipole_e_Å": 0.45, "positions_Å": "La14 11.15 -3.29 16.22; La16 14.93 3.27 14.08; La17 14.95 -1.09 14.07; La20 11.16 5.49 16.22; La22 11.15 1.08 16.24; Cl56 10.41 -1.12 14.39; Cl64 12.97 1.09 13.87; Cl74 10.43 3.29 14.39; Cl82 10.28 -1.14 17.93; Cl86 8.27 1.12 15.93; S94 10.51 3.30 18.03; C95 8.85 3.33 18.79; H96 8.73 4.26 19.34; H97 8.08 3.25 18.03; H98 8.77 2.49 19.48; S99 13.20 -1.11 16.46; C100 13.96 -1.17 18.10; H101 14.69 -0.36 18.19; H102 14.48 -2.11 18.23; H103 13.18 -1.06 18.86; S104 13.18 3.28 16.50; C105 14.04 3.29 18.11; H106 14.61 2.37 18.21; H107 13.29 3.36 18.90; H108 14.71 4.14 18.15"}, {"state": "CH₃SH", "formula": "CH₄S", "bonded_neighbours_Å": {"H1": "S2 1.34"}, "bader_charges_e": {"H1": -0.06, "S2": 0.02}}, {"state": "HCl", "formula": "HCl", "bonded_neighbours_Å": {"H1": "Cl2 1.28"}, "bader_charges_e": {"H1": 0.29, "Cl2": -0.29}}, {"state": "the surface without its La atom and 3 Cl", "formula": "La₂₃Cl₆₉", "other_starts_relaxed_by_dft_lie_higher_by_eV": [0.01, 0.19, 0.56], "bonded_neighbours_Å": {"Cl55": "La13 2.77, La14 2.88", "Cl73": "La21 2.77, La20 2.88", "Cl63": "La17 2.80, La16 2.80", "Cl85": "La20 2.76, La16 2.98", "Cl81": "La14 2.76, La17 2.98", "La14": "Cl81 2.76, Cl54 2.85, Cl55 2.88, Cl59 2.89, Cl82 2.90, Cl56 2.90, Cl76 2.94", "La20": "Cl85 2.76, Cl61 2.85, Cl73 2.88, Cl84 2.89, Cl68 2.89, Cl70 2.90, Cl69 2.93", "La16": "9 Cl at 2.80 to 3.09"}, "gap_eV": {"r²SCAN+rVV10": 4.16, "HSE06-D3(BJ)": 5.48}, "dipole_e_Å": 0.16, "positions_Å": "La14 18.58 9.74 15.98; La16 22.20 16.32 14.21; La20 18.58 18.67 15.98; Cl55 17.50 12.23 15.02; Cl63 20.38 14.20 14.05; Cl73 17.50 16.18 15.02; Cl81 20.50 11.62 16.61; Cl85 20.50 16.79 16.61"}, {"state": "La(SCH₃)₃", "formula": "LaC₃H₉S₃", "other_starts_relaxed_by_dft_lie_higher_by_eV": [0.09], "bonded_neighbours_Å": {"La1": "S2 2.67, S12 2.67, S7 2.67, C3 3.17, C13 3.17, C8 3.17"}, "bader_charges_e": {"La1": 1.85, "S2": -0.58, "S7": -0.58, "S12": -0.58}, "homo_lumo_gap_eV": {"r²SCAN+rVV10": 3.49, "HSE06-D3(BJ)": 3.92}, "positions_Å": "La1 9.78 10.10 8.67; S2 7.39 9.38 7.72; C3 7.04 11.15 7.48; H4 6.18 11.45 8.08; H5 7.88 11.81 7.77; H6 6.83 11.35 6.43; S7 11.49 8.24 9.55; C8 10.25 6.99 9.07; H9 10.67 6.31 8.34; H10 9.34 7.43 8.61; H11 9.92 6.43 9.94; S12 10.41 12.69 8.86; C13 12.01 12.17 9.56; H14 12.83 12.53 8.94; H15 12.12 12.56 10.57; H16 12.12 11.07 9.63"}, {"state": "LaCl₃", "formula": "LaCl₃", "bonded_neighbours_Å": {"La1": "Cl3 2.58, Cl4 2.58, Cl2 2.58"}, "bader_charges_e": {"La1": 2.07, "Cl4": -0.69}}]}, "run_times": ["r²SCAN+rVV10 relaxation in our DFT code, with the learned potential PET-MAD choosing the steps, 17 runs (92 to 108 atoms): 38 to 382 s each on 16 vCPUs (AMD EPYC, Intel Xeon).", "r²SCAN+rVV10 single point in our DFT code, with a search for lower electronic states, 20 runs (92 to 108 atoms): 76 to 402 s each on 16 vCPUs (AMD EPYC, AMD EPYC 9755, Intel Xeon).", "search for low forms with the learned potential PET-MAD and D3(BJ), 9 runs (92 to 108 atoms): 737 to 2,035 s each on 16 vCPUs (AMD EPYC, Intel Xeon).", "search for low forms with the learned potential PET-MAD and D3(BJ) (96 atoms): 1,406 s on 32 vCPUs (AMD EPYC).", "rev-vdW-DF2 single point in our DFT code, with a search for lower electronic states, 5 runs (92 to 108 atoms): 58 to 146 s each on 16 vCPUs (AMD EPYC, Intel Xeon, Intel Xeon 6975P-C).", "RPBE single point in our DFT code, with a search for lower electronic states, 5 runs (92 to 108 atoms): 40 to 186 s each on 16 vCPUs (AMD EPYC, AMD EPYC 9755, Intel Xeon).", "HSE06-D3(BJ) single point in our DFT code, with a search for lower electronic states, 3 runs (92 to 96 atoms): 18 to 22 s each on one H200.", "ωB97M-V single point in our DFT code, with a search for lower electronic states, 3 runs (96 to 108 atoms): 46 to 77 s each on one H100.", "HSE06-D3(BJ) single point in our DFT code, with a search for lower electronic states, 2 runs (104 to 108 atoms): 20 to 21 s each on one H100.", "a run of our DFT code that needed more memory, 2 runs (104 to 108 atoms): 288 to 357 s each on 16 vCPUs (AMD EPYC, Intel Xeon).", "r²SCAN+rVV10 single point in our DFT code, with a search for lower electronic states, 2 runs (104 to 108 atoms): 160 to 250 s each on 32 vCPUs (AMD EPYC).", "search for a molecule's low forms with the learned potential OrbMol-v2, 4 runs (2 to 16 atoms): 9 to 69 s each on 8 vCPUs (AMD EPYC).", "r²SCAN+rVV10 relaxation of a molecule in our DFT code, with the learned potential OrbMol-v2 choosing the steps, 5 runs (2 to 16 atoms): 13 to 55 s each on 16 vCPUs (AMD EPYC, Intel Xeon).", "r²SCAN+rVV10 single point of a molecule in our DFT code, with a search for lower electronic states, 6 runs (2 to 6 atoms): 30 to 80 s each on 8 vCPUs (AMD EPYC, AMD EPYC 9755, Intel Xeon).", "rev-vdW-DF2 single point of a molecule in our DFT code, with a search for lower electronic states, 3 runs (2 to 6 atoms): 21 to 26 s each on 8 vCPUs (AMD EPYC).", "RPBE single point of a molecule in our DFT code, with a search for lower electronic states, 3 runs (2 to 6 atoms): 9 to 13 s each on 8 vCPUs (AMD EPYC).", "HSE06-D3(BJ) single point of a molecule in our DFT code, with a search for lower electronic states, 3 runs (2 to 6 atoms): 17 to 31 s each on 8 vCPUs (AMD EPYC).", "ωB97M-V single point of a molecule in our DFT code, with a search for lower electronic states, 3 runs (2 to 6 atoms): 60 to 85 s each on 8 vCPUs (AMD EPYC).", "ωB97M-V single point in our DFT code, with a search for lower electronic states, 2 runs (92 atoms): 45 to 48 s each on one H200.", "r²SCAN+rVV10 single point of a molecule in our DFT code, with a search for lower electronic states, 3 runs (16 atoms): 82 to 108 s each on 16 vCPUs (Intel Xeon).", "rev-vdW-DF2 single point of a molecule in our DFT code, with a search for lower electronic states (16 atoms): 165 s on 16 vCPUs (Intel Xeon).", "RPBE single point of a molecule in our DFT code, with a search for lower electronic states (16 atoms): 21 s on 16 vCPUs (AMD EPYC).", "HSE06-D3(BJ) single point of a molecule in our DFT code, with a search for lower electronic states (16 atoms): 11 s on one H100.", "ωB97M-V single point of a molecule in our DFT code, with a search for lower electronic states (16 atoms): 25 s on one H100.", "r²SCAN+rVV10 single point of the bulk crystal in our DFT code, with a search for lower electronic states (8 atoms): 7 s on 16 vCPUs (AMD EPYC).", "rev-vdW-DF2 single point of the bulk crystal in our DFT code, with a search for lower electronic states (8 atoms): 5 s on 16 vCPUs (AMD EPYC).", "RPBE single point of the bulk crystal in our DFT code, with a search for lower electronic states (8 atoms): 5 s on 16 vCPUs (AMD EPYC).", "HSE06-D3(BJ) single point of the bulk crystal in our DFT code, with a search for lower electronic states (8 atoms): 97 s on 16 vCPUs (AMD EPYC).", "ωB97M-V single point of the bulk crystal in our DFT code, with a search for lower electronic states (8 atoms): 18 s on one H200."]}